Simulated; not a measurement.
{"formula": "Ca2RuInN", "space_group": "P4/mmm", "property": "Bader charges", "method": {"name": "r²SCAN, with Bader's analysis of the density", "program": "our DFT code", "known_error": "In our tests on over 100 crystals, our DFT code's and VASP's mean charges of an element differed by 0.01 e in the median, and by about 0.3 e at most, in perchlorates, where our DFT code's match a calculation with all the electrons."}, "notes": ["A Bader charge is not an oxidation state: in a salt it's usually smaller, and in an alloy it also counts how the atoms share the space.", "Our own script averages the atoms' charges, and gives any maximum of the density on a bond between two like atoms of a non-metal or metalloid to those atoms.", "Electrons between the atoms, as in an electride, count as an atom's unless the density has a maximum there."], "structure": {"cell": {"a": 5.051, "c": 3.829}, "sites": [["Ca", "2e", 0, 0.5, 0.5], ["Ru", "1a", 0, 0, 0], ["In", "1c", 0.5, 0.5, 0], ["N", "1b", 0, 0, 0.5]], "relaxed_in": "r²SCAN", "starting_structure": "a calculated one from the Alexandria database"}, "values": {"mean_charges_e": {"Ca": 1.35, "Ru": -0.3, "In": -0.95, "N": -1.44}, "mean_basin_volumes_Å3": {"Ca": 13.2, "Ru": 24.8, "In": 33.5, "N": 12.9}}, "ground_state": {"method": "r²SCAN", "program": "our DFT code", "energy_above_hull_meV_per_atom": 83, "magnetic_order": "none"}, "run_times": {"this_property": ["Our DFT code, r²SCAN single point with Bader charges (5 atoms, 882 k-points): 11 s on 4 vCPUs (AMD EPYC)."]}}